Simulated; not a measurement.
{"formula": "Mg3ZnO4", "space_group": "Pmmm", "property": "Seebeck coefficient against doping and temperature", "of": {"carriers": "electrons"}, "method": {"name": "Boltzmann equation at a constant relaxation time, on HSE06's bands with spin–orbit coupling, as our own script fitted them to its levels and r²SCAN's", "program": "The DFT code and BoltzTraP2 26.3.1", "known_error": "In our only tests with gaps over 1 eV in r²SCAN, on three oxides and TiCoSb, whose gaps reach 2.2 eV, it fell short of all 14 measured coefficients, typically by a third."}, "notes": ["BoltzTraP2 interpolated the bands from 400 k-points that symmetry leaves distinct, and misses further points near the edges by about 1 meV.", "Each mass is that of one parabolic band with as many electrons and the same conductivity or Seebeck coefficient.", "The values without an axis are for grains of all orientations side by side.", "While one sign of carrier conducts, the coefficient depends on how the relaxation time changes with energy, and not on its length. The second set of values has scattering in proportion to the density of states, which in doped crystals missed measurements by more, nearly always falling short, and sometimes had the wrong sign.", "The highest power factor is sought among the dopings of 10¹⁷ to 10²¹ per cm³ that give the coefficient the carriers' own sign, and leave the Fermi level within 0.5 eV of the gap.", "Doping only moves the Fermi level in the static crystal's bands, which is crude at 10²¹ per cm³. Phonon drag and polarons are left out, and whether the crystal can be so doped or so heated isn't calculated.", "The remaining notes are on the crystal's structure and ground state.", "The gap in r²SCAN is typically 20 to 30% too narrow, by our tests."], "caution": "Some of these results are doubtful; see the notes after them.", "values": {"net_doping_per_cm3": [1e+18, 1e+19, 1e+20, 1e+21], "seebeck_coefficient_microvolt_per_K": {"300 K": [-352, -167, -47, null], "600 K": [-442, -248, -90, null], "900 K": [-495, -299, -126, null]}, "seebeck_coefficient_with_scattering_by_density_of_states_microvolt_per_K": {"300 K": [-303, -128, -28, null], "600 K": [-393, -203, -58, null], "900 K": [-445, -251, -86, null]}, "seebeck_coefficient_by_axis_microvolt_per_K": {"a": {"300 K": [-352, -167, -47, null], "600 K": [-442, -248, -89, null], "900 K": [-495, -299, -125, null]}, "b": {"300 K": [-352, -167, -47, null], "600 K": [-442, -249, -90, null], "900 K": [-496, -300, -126, null]}, "c": {"300 K": [-352, -167, -47, null], "600 K": [-442, -248, -89, null], "900 K": [-495, -299, -125, null]}}, "conductivity_over_relaxation_time_1e18_per_ohm_m_s": {"300 K": [0.084, 0.83, 7.8, null], "600 K": [0.081, 0.81, 7.7, null], "900 K": [0.079, 0.79, 7.6, null]}, "conductivity_over_relaxation_time_by_axis_1e18_per_ohm_m_s": {"a": {"300 K": [0.083, 0.82, 7.7, null], "600 K": [0.081, 0.8, 7.6, null], "900 K": [0.079, 0.78, 7.5, null]}, "b": {"300 K": [0.083, 0.82, 7.8, null], "600 K": [0.081, 0.8, 7.7, null], "900 K": [0.079, 0.79, 7.6, null]}, "c": {"300 K": [0.085, 0.84, 7.9, null], "600 K": [0.083, 0.82, 7.8, null], "900 K": [0.08, 0.8, 7.6, null]}}, "fermi_level_above_the_conduction_band_bottom_eV": {"300 K": [-0.04, 0.04, 0.23, null], "600 K": [-0.13, 0.0, 0.22, null], "900 K": [-0.25, -0.06, 0.2, null]}, "conductivity_mass_in_electron_masses": {"300 K": [0.34, 0.34, 0.36, null], "600 K": [0.35, 0.35, 0.37, null], "900 K": [0.36, 0.36, 0.37, null]}, "seebeck_mass_in_electron_masses": {"300 K": [0.33, 0.33, 0.34, null], "600 K": [0.33, 0.34, 0.34, null], "900 K": [0.34, 0.34, 0.34, null]}, "highest_power_factor_over_relaxation_time_1e10_W_per_m_K2_s": {"300 K": 2.4, "600 K": 6.6, "900 K": 12}, "doping_at_that_power_factor_per_cm3": {"300 K": 2e+19, "600 K": 5e+19, "900 K": 9e+19}, "seebeck_coefficient_at_that_power_factor_microvolt_per_K": {"300 K": -130, "600 K": -132, "900 K": -135}, "gap_of_these_bands_eV": 4.88}, "structure": {"cell": {"a": 2.988, "b": 4.219, "c": 5.968}, "sites": [["Mg", "1a", 0, 0, 0], ["Mg", "2t", 0.5, 0.5, 0.2501], ["Zn", "1c", 0, 0, 0.5], ["O", "1e", 0, 0.5, 0], ["O", "1g", 0, 0.5, 0.5], ["O", "2s", 0.5, 0, 0.2447]], "relaxed_in": "r²SCAN", "starting_structure": "a calculated one from the Alexandria database"}, "ground_state": {"method": "r²SCAN", "program": "dft", "energy_above_hull_meV_per_atom": 23, "magnetic_order": "none"}, "notes_on_the_results": {"notes": ["The bands are r²SCAN's, corrected by a fit to HSE06's own levels at 61 k-points. Near the edges the fit misses a point that is left out of it by about 1 meV, on average.", "The bands have a gap of 4.88 eV, against a gap of 3.76 eV in r²SCAN with spin–orbit coupling.", "Within 0.3 eV of their bottom, the conduction bands have minima at Γ (one valley).", "A null Seebeck coefficient at one doping is where the Fermi level would lie over 0.5 eV beyond the gap, which wasn't calculated."]}, "run_times": {"this_property": ["r²SCAN+SOC single point with band energies, 4 runs (8 atoms, 120 k-points): from 5 s (bands at 71 k-points) to 9 s (bands at 130 k-points) on 16 vCPUs (AMD EPYC), summing to 32 s.", "r²SCAN+SOC single point with band energies, 2 runs (8 atoms, 120 k-points): 12 s (bands at 32 k-points) and 13 s (bands at 28 k-points) on 4 vCPUs (AMD EPYC).", "Gaussian-process model of a hybrid's correction to the bands, 3 runs: 1 to 3 s each on 4 vCPUs (AMD EPYC), summing to 6 s.", "HSE06+SOC single point with band energies, 2 runs (8 atoms, 108 k-points, light settings): 31 s (bands at 18 k-points) and 31 s (bands at 15 k-points) on 16 vCPUs (AMD EPYC).", "BoltzTraP2, band interpolation and Boltzmann transport (8 atoms, 5 bands, 400 irreducible k-points): 10 s on 4 vCPUs (AMD EPYC).", "BoltzTraP2, band interpolation and search for valleys (8 atoms, 5 bands, 400 irreducible k-points): 7 s on 4 vCPUs (AMD EPYC).", "Together these used 28 vCPU-minutes."]}}